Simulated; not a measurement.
{"fragment": "CCCC", "formula": "C4", "face": "MnP-type RhSi(011)", "about": "Part of a survey of atoms and small clusters of C, B, Si and P, some with N or O, which a precursor or co-reactant might leave in the thermal atomic layer deposition of RhSi on itself. The slab was cut from the crystal at rev-vdW-DF2's lattice (a = 5.570, b = 3.107, c = 6.393 Å), and is 7.0 Å thick, with its lowest 50% of atoms held and Si outermost. In rev-vdW-DF2 it had the lowest surface energy of 38 endings of 9 low-index faces that aren't polar, each in its smallest cell, at chemical potentials midway between those of the film's equilibria with its two neighbouring solids. In rev-vdW-DF2's tests of this slab with Cl, CO and an adatom, a finer k-mesh than the energies' moved an energy of adsorption by up to 0.02 eV (1.2%), and more held layers by 0.05 eV (3.8%), where the percentages are of those energies' mean size. The film is taken to be this form of the crystal, though it may grow in another, or be amorphous.", "method": "Plane-wave PAW DFT. rev-vdW-DF2 made the structures and vibrations, from starts that learned potentials proposed, and r²SCAN+rVV10, optB88-vdW and RPBE are single points on those structures. optB88-vdW is close kin to rev-vdW-DF2, so their agreement shows little, and RPBE has no dispersion, so it binds large fragments too weakly. A star marks what is adsorbed. Each fragment is alone in its cell on a clean face, where a film that grows is crowded and rough. Energies are electronic, with no zero-point energy unless they say so. The slab is Rh48Si48, with its lowest 48 atoms held, in a cell of 1.58 nm² by 22.5 Å, with a dipole correction. Its k-mesh is 2×2 shifted for structures and 2×2 shifted for energies, which are extrapolated from a Gaussian smearing of 0.2 eV. Each energy had a search for lower electronic states. rev-vdW-DF2's also tested for a magnet, and the other methods have spin only where it found one. Free molecules and solids were relaxed in rev-vdW-DF2 too, in cells and meshes of their own, and each method has one cutoff for them and the slab. Atoms count as bonded within 1.22 times the sum of their covalent radii plus 0.1 Å, and hollows of different stacking aren't told apart. Wavenumbers are with the slab held still, so by the reduced mass the stretch of a bond to one of its atoms is too low, by up to about half where that atom is much the lighter.", "search": "The learned potential PET-MAD relaxed 112 starts, which were made by docking it at random sites. It then tried 64 changes to the lowest. Another learned potential relaxed 144 more starts. DFT relaxed 5 of the proposed structures.", "known_errors": ["Against 9 binding energies of H, O and small molecules on Ru, Rh and Ir, derived from measurements, the mean absolute error was 0.33 eV (29% of the mean size) in rev-vdW-DF2, 0.49 (43%) in r²SCAN+rVV10, 0.33 (29%) in optB88-vdW and 0.29 (25%) in RPBE. In rev-vdW-DF2, all of them were too strong. RPBE's error is mostly that of NH₃ and two alkanes, which it binds too weakly or not at all. In rev-vdW-DF2, 7 differences between them of over 0.2 eV (0.61 on average) were 25% off, and 100% had the right sign. So rev-vdW-DF2 missed our pass mark (0.2 eV and 25%, with differences under 50% off and 85% right in sign). Trends between faces are barely tested. No measured case had a halogen, a precursor or a large ligand, or was on Mo or a compound.", "No measured case had B, Si, P, a bare cluster or a C–C scission, and the error in an energy of formation grows with each atom.", "A random 75 early fragments were searched again, about three times as hard and from another seed. In rev-vdW-DF2 that found a state over 0.1 eV lower (3% of a mean formation energy) in 6 of them, by at most 0.8 eV. The larger ones among them had had about 50 to 65 starts on PET-MAD, where later ones have 112."], "first_starts_that_became_something_else_on_PET-MAD": {"[C]1[C]2[C][C]12*": 1, "cyclo[C(C)CC]*": 1}, "formation_energy_eV": {"reaction": "4 CH4(g) → CCCC* + 8 H2(g)", "rev-vdW-DF2": 8.19, "r²SCAN+rVV10": 8.93, "optB88-vdW": 7.97, "RPBE": 9.12, "range": "1.15 eV, 13% of their mean size (0.96 eV without RPBE)", "signs": "agree"}, "formation_energy_per_atom_eV": {"rev-vdW-DF2": 2.05, "r²SCAN+rVV10": 2.23, "optB88-vdW": 1.99, "RPBE": 2.28}, "in_rev-vdW-DF2": {"bonded": "C to 1 Rh and 1 Si; C to 1 Si", "bonds_to_the_slab_Å": {"C1–Si(s)": [1.83], "C1–Rh(s)": [2.41], "C4–Si(s)": [1.83]}, "own_bonds_Å": {"C1–C2": 1.26, "C2–C3": 1.34, "C3–C4": 1.25}, "bader_charge_e": -1.67, "bader_charges_e": {"C1": -0.67, "C2": -0.2, "C3": -0.21, "C4": -0.59}, "work_function_eV": {"clean": 4.84, "with_it": 5.11}, "d_band_centre_of_the_bonded_atoms_when_clean_eV": -2.07, "largest_move_of_a_slab_atom_Å": 0.26, "poses_and_their_eV_above_it_on_the_structures_mesh": [["C to 1 Rh and 1 Si; C to 1 Si", 0.0], ["C to 1 Si (×2)", 0.29]], "structure_Å": "C1 0.00 0.00 1.49; C2 0.35 -1.14 1.91; C3 0.86 -2.37 2.05; C4 1.42 -3.47 1.80; Rh(s) -0.55 -1.07 -0.60; Si(s) -0.32 1.28 0.22; Si(s) 1.87 -4.32 0.25"}, "run_times": ["a search for a fragment's poses with the learned potential PET-MAD (100 atoms): 629 s on 16 vCPUs (Intel Xeon).", "relaxations with a learned potential, and not DFT (100 atoms): 11 s on one shared H100.", "rev-vdW-DF2 relaxation of a slab, 6 runs (96 to 100 atoms): 34 to 395 s each on 16 vCPUs (AMD EPYC, Intel Xeon).", "rev-vdW-DF2 single point on a slab, with a search for lower electronic states, 3 runs (96 to 100 atoms): 20 to 255 s each on 16 vCPUs (AMD EPYC).", "r²SCAN+rVV10 single point on a slab, with a search for lower electronic states, 2 runs (96 to 100 atoms): 98 to 384 s each on 16 vCPUs (AMD EPYC, Intel Xeon).", "optB88-vdW single point on a slab, with a search for lower electronic states, 2 runs (96 to 100 atoms): 34 to 111 s each on 16 vCPUs (AMD EPYC, Intel Xeon).", "RPBE single point on a slab, with a search for lower electronic states, 2 runs (96 to 100 atoms): 19 to 34 s each on 16 vCPUs (AMD EPYC, Intel Xeon).", "rev-vdW-DF2 force constants of an adsorbate by finite differences in the DFT code (100 atoms): 586 s on 16 vCPUs (AMD EPYC)."]}